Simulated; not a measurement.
{"formula": "Cs2ScPaTe4", "space_group": "P2/m", "property": "magnetic ground state among collinear orders", "method": {"name": "r²SCAN+rVV10", "program": "dft", "known_error": "On compounds of Ce, Yb and the actinides in our tests, it told rightly whether a magnet has a net moment or is an antiferromagnet in 29 of 41, and gave moments to 30 of 43 that have no magnetic order. Its competing phases and elements may have used any of our builds. Put on one zero, their energies agreed within 0.13 meV per atom in nine of ten, but about one magnetic run in fifty ended in another state."}, "notes": ["The moments are spins alone, and a site's is that within a sphere whose radius is about 0.4 of its atom's shortest bond.", "A label such as Te2 counts that element's sites, in the structure's order.", "The values with spin–orbit coupling rest on a further run, with no atom moved and the spins started along c. All the others leave it out.", "Few compounds of Pa have been made, so a missing competing phase is likelier than usual.", "A partly filled 5f shell has several states in r²SCAN, and a calculation can end in one that is up to 0.1 eV per atom above the lowest, with another gap and another ranking of the magnetic orders. In our tests, r²SCAN's volumes for metals with moments on uranium, plutonium or americium ran from 6% too small to 15% too large.", "DFT can miss strong correlation in the 5f bands of protactinium, so the real states at the Fermi level may be quite different.", "r²SCAN+rVV10 can give a metal moments that are too large, or that the real one lacks, and can choose the wrong order."], "caution": "Some of these results are doubtful; see the notes after them.", "values": {"magnetic_order": "antiferromagnetic", "kind_of_order_is_decided_in_this_method": false, "net_moment_μB_per_formula_unit": 0.0, "site_moments_μB": {"Sc": [0.18, -0.18], "Pa": [1.36, -1.36], "Te2": [0.03, -0.03]}, "with_spin_orbit": {"sizes_of_spin_moments_μB": {"Sc": 0.2, "Pa": 1.23}}, "without_it_on_the_same_k_points": {"sizes_of_spin_moments_μB": {"Sc": 0.18, "Pa": 1.37}}, "list_of_orders": [{"order": "the ground state's order (spins opposed in none of the Pa–Pa pairs at 4.37 Å, none at 7.67 Å and all at 9.28 Å)", "energy_meV_per_magnetic_atom": -4.9}, {"order": "parallel spins", "energy_meV_per_magnetic_atom": 0}, {"order": "spins opposed in none of the Pa–Pa pairs at 4.37 Å, half at 7.67 Å and all at 9.28 Å", "energy_meV_per_magnetic_atom": 20}, {"order": "spins opposed in none of the Pa–Pa pairs at 4.37 Å, all at 7.67 Å and none at 9.28 Å", "energy_meV_per_magnetic_atom": 35}, {"order": "spins opposed in all of the Pa–Pa pairs at 4.37 Å, all at 7.67 Å and all at 9.28 Å", "energy_meV_per_magnetic_atom": 118}]}, "structure": {"cell": {"a": 7.663, "b": 4.367, "c": 9.284, "beta": 105.52}, "sites": [["Cs", "1a", 0, 0, 0], ["Cs", "1e", 0.5, 0.5, 0], ["Sc", "1f", 0, 0.5, 0.5], ["Pa", "1g", 0.5, 0, 0.5], ["Te", "2m", 0.2166, 0, 0.6862], ["Te", "2n", 0.2551, 0.5, 0.3051]], "relaxed_in": "r²SCAN+rVV10", "starting_structure": "a calculated one from the Alexandria database"}, "ground_state": {"method": "r²SCAN+rVV10", "program": "dft", "energy_above_hull_meV_per_atom": 30}, "notes_on_the_results": {"notes": ["By their coarse meshes of k-points, the list's energies can be several meV off.", "The moments on protactinium are the spins alone, without the orbital moment, which opposes the spin and is usually as large or larger. The real moments on protactinium, and their order, may be quite different, and in many such metals they vanish.", "The magnetic order is undecided, since the lowest states are too close to rank with confidence. One of them has a net moment of 2.0 μB per formula unit, and the values are for another. Spins are parallel out to 8.82 Å, and opposed in all of the Pa–Pa pairs at 9.28 Å and in all at 10.26 Å. The spins form alternating (001) layers, 8.9 Å apart.", "This is the lowest state found from ten collinear starts. The list's distances and energies, per Pa, are from rougher runs with fewer k-points, on the structure relaxed from parallel spins. With the two compared states relaxed and with the full k-points, this state lies 3.3 meV per Pa below parallel spins. The list leaves out further states, from +35 up.", "Spin–orbit coupling takes the ground state's density of states at the Fermi level from 0.33 to 0.40 per eV per atom."]}}